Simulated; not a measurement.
{"material": "amorphous SiO₂/largely crystalline HfO₂ with an oxide layer of 75% Ge and 25% Pr", "family": "dipole layers between amorphous silica and largely crystalline hafnia", "design": {"dopant": "Ge", "codopant": "Pr", "share": 25}, "added_cations_1e14_per_cm2": {"Ge": 5.44, "Pr": 1.81}, "method": "Learned potentials made this structure. NEP89 quenched the two films, and PET-MAD relaxed them, and then, with every mass set to 25 u, melted the middle of the stack at 5000 K, held it at 3200 K for 4.5 ps, cooled it to 1400 K in 9 ps and then to 100 K, and relaxed it. r²SCAN in our DFT code at 500 eV (PAW, Γ point, dipole correction) then relaxed it for up to 12 steps, towards 0.12 eV/Å. Atoms tagged 0 stayed where the potentials put them, and those tagged 2 moved as one body. The undoped stacks' and crystalline oxides' values were calculated beforehand in our DFT code, with the same PAW files. A threshold shift is the vacuum step of a blank, which is the same stack with a layer of HfO₂, less this stack's. The learned potential is poor for open 4f shells, so it melted La in place of Pr, and only the DFT relaxation tells the two apart. There Pr is trivalent, with its 4f electrons held in the core, so their levels are left out of the gap.", "check_against_measurements": "This method missed its check: for six elements, differences between mean shifts were 0.32 V off, where 0.25 was allowed and predicting no change gives 0.44. That supports a large change's direction, and not its size. The other quantities are unchecked. No measured shift was compared for Ge. No measured shift was compared for Pr.", "limits": "There is no silicon channel, gate metal or fixed charge, and the layer was put at the interface by hand. The potentials have no explicit long-range electrostatics. PET-MAD's energies favour large dipoles more than r²SCAN's do, so it probably exaggerates differences between layers. The slab's free faces can set its gap. The melt's height is fixed by an assumed volume for each oxide, which the added thickness mostly repeats.", "note": "This is one small glass. Its step scatters from glass to glass by 0.6 to 1.2 V, depending on the layer, so only the mean of many is a prediction. A state's shares are as our DFT code divides it among the atoms, and another division would give other shares.", "caution": "Some of these results are doubtful; see the notes after them.", "zero_of_the_shifts": "The blank only adds HfO₂ to HfO₂, which should shift nothing, yet its vacuum step lies 0.26 ± 0.05 V from that of the stack with no layer, for an unknown cause. So the zero of these shifts is unsure by about that much, and those from the blank were mostly more negative than the measured ones. This layer's mean shift is negative from the blank and positive from the stack with no layer, so the calculation doesn't show which way it moves a threshold.", "threshold_shift_of_all_cells_V": {"mean": -0.194, "standard_error": 0.071, "cells": 126, "mean_from_the_stack_with_no_layer": 0.079}, "r2SCAN": {"vacuum_step_hafnia_less_silica_eV": -0.564, "slab_gap_eV": 4.018, "highest_filled_state_shares": {"O": 0.95, "Si": 0.0, "Hf": 0.05, "Pr": 0.0, "Ge": 0.0}, "lowest_empty_state_shares": {"O": 0.6, "Si": 0.12, "Hf": 0.05, "Pr": 0.03, "Ge": 0.19}, "threshold_shift_V": -1.062, "largest_force_left_eV_per_angstrom": 0.242, "dopants": {"Ge": {"effective_coordination_number": 4.13, "oxygen_bond_angstrom": 1.763, "share_of_its_oxygens_on_Si": 0.54, "share_of_its_oxygens_on_Hf": 0.38}, "Pr": {"effective_coordination_number": 5.16, "oxygen_bond_angstrom": 2.397, "share_of_its_oxygens_on_Si": 0.33, "share_of_its_oxygens_on_Hf": 0.67}}, "Si_O_Si_bridges": 38, "oxygens_on_one_Si": 20, "O_O_bonds": 0}, "structure_from_the_learned_potentials": {"cell_angstrom": [10.5, 10.5, 29.0], "elements": "O Si O O O O O O O O O O O Si Si Si O O Si Si O O O O Si Si O Si Si O Si O Si O O O O Si O Si Si O O O Si O O O O O Si O O O O O O O Si O Si O Si O O Si Si Si Si O O O O Hf O O O Hf O O O Hf O O Hf O O Hf Hf O O Hf O O O O Hf O O O O Hf Hf O Hf O Hf Hf O Hf O O O Hf O O Hf O O Hf O O O Hf Hf O Hf O O O O Hf Hf O O Hf O O O O O Hf O O Pr O O Ge O O Ge O O Ge Ge Ge O Pr O Ge O O O O O O O", "tags": "10011000111011110011001000001110011011000111110101101001111000011100110012112122211122112221111112212122222121121222112122112111221221122111222111111111111111111111111", "positions_angstrom": [[7.564, 9.846, 11.966], [8.002, 7.991, 6.01], [7.133, 3.147, 7.38], [7.926, 6.518, 9.426], [0.904, 4.488, 10.068], [8.863, 3.274, 5.473], [6.727, 7.056, 5.623], [1.797, 2.548, 8.459], [9.413, 8.282, 12.794], [3.865, 7.948, 14.851], [5.02, 5.566, 12.803], [3.029, 1.208, 6.546], [10.048, 0.094, 11.732], [5.96, 9.793, 11.817], [0.048, 2.73, 14.397], [5.887, 0.991, 16.244], [7.755, 9.486, 5.348], [6.931, 1.698, 5.124], [4.712, 4.715, 11.436], [2.464, 8.016, 11.228], [6.109, 5.636, 7.756], [7.339, 0.576, 7.484], [0.001, 5.874, 12.082], [2.779, 5.827, 8.361], [5.842, 5.8, 6.169], [6.678, 1.872, 8.251], [9.803, 2.257, 7.928], [6.895, 0.259, 5.925], [4.763, 8.98, 9.384], [1.612, 7.03, 10.312], [3.598, 10.172, 17.272], [10.271, 7.116, 8.141], [10.006, 3.238, 6.61], [1.509, 9.223, 11.757], [4.608, 3.095, 11.636], [5.298, 10.439, 5.928], [5.86, 5.117, 10.343], [8.367, 2.542, 10.871], [10.113, 4.796, 7.056], [2.876, 5.554, 6.762], [8.895, 7.682, 8.799], [7.296, 2.095, 9.74], [8.613, 4.121, 11.21], [5.782, 9.927, 10.197], [9.034, 9.306, 11.597], [0.355, 3.148, 12.824], [8.03, 8.326, 7.594], [3.297, 5.154, 10.83], [1.516, 6.285, 6.176], [5.573, 8.358, 12.461], [1.064, 0.169, 11.11], [4.183, 9.732, 8.093], [7.935, 1.822, 12.252], [0.881, 2.665, 5.961], [4.234, 6.1, 6.038], [9.162, 8.686, 10.076], [3.035, 7.417, 12.593], [3.497, 8.811, 10.333], [2.113, 5.57, 9.831], [3.01, 3.944, 6.568], [10.464, 6.344, 6.717], [6.355, 4.455, 5.353], [4.367, 0.51, 7.131], [0.955, 3.621, 15.403], [0.838, 0.39, 9.502], [6.346, 6.196, 9.231], [2.219, 2.569, 6.88], [7.271, 3.165, 5.768], [0.401, 1.907, 9.062], [5.448, 7.544, 9.226], [9.401, 7.14, 5.711], [5.075, 1.674, 8.034], [5.096, 6.202, 17.784], [9.269, 10.37, 23.448], [0.707, 0.391, 18.675], [3.899, 0.409, 18.692], [5.768, 8.907, 22.055], [7.921, 3.728, 18.306], [2.268, 1.13, 21.868], [2.269, 3.655, 22.057], [7.519, 1.164, 23.824], [9.112, 6.442, 19.721], [2.462, 0.485, 16.416], [0.54, 7.244, 20.17], [7.518, 7.788, 22.345], [4.017, 6.414, 23.816], [8.425, 9.994, 19.417], [2.862, 2.672, 15.755], [2.269, 10.372, 23.45], [4.02, 9.222, 23.876], [9.267, 1.124, 21.865], [5.684, 1.645, 19.469], [7.581, 2.284, 20.1], [5.679, 3.395, 18.533], [6.908, 0.964, 14.954], [7.369, 5.174, 19.662], [0.104, 0.236, 16.7], [4.019, 1.164, 23.82], [2.269, 8.905, 22.058], [0.855, 7.043, 14.48], [5.769, 6.381, 21.863], [3.92, 4.427, 18.013], [4.018, 2.539, 22.349], [9.268, 3.65, 22.06], [5.769, 5.124, 23.445], [7.516, 3.974, 23.875], [4.017, 7.79, 22.347], [2.217, 1.613, 19.505], [7.518, 9.222, 23.872], [5.082, 7.784, 16.562], [3.963, 2.363, 20.276], [0.52, 3.971, 23.875], [9.194, 2.167, 17.97], [5.77, 10.373, 23.448], [9.27, 8.901, 22.057], [0.516, 6.412, 23.825], [9.415, 1.187, 19.662], [4.105, 7.783, 20.204], [9.272, 6.374, 21.864], [7.103, 5.161, 14.835], [2.263, 6.378, 21.866], [4.019, 3.974, 23.875], [3.387, 8.578, 17.434], [2.491, 6.681, 19.798], [0.518, 7.785, 22.35], [9.6, 4.96, 18.442], [5.77, 6.476, 19.756], [6.529, 1.009, 17.73], [0.519, 9.221, 23.876], [7.518, 6.415, 23.816], [7.37, 4.537, 16.604], [2.268, 5.122, 23.448], [7.517, 2.537, 22.35], [6.592, 8.391, 17.688], [3.594, 4.46, 16.056], [0.519, 2.536, 22.349], [5.768, 3.656, 22.054], [0.328, 1.16, 14.848], [8.884, 5.98, 14.52], [2.551, 2.845, 17.96], [5.771, 1.13, 21.868], [9.269, 5.122, 23.449], [0.516, 1.162, 23.82], [6.463, 3.58, 13.858], [1.929, 9.142, 14.41], [9.195, 7.565, 18.024], [7.448, 7.591, 20.247], [10.372, 4.246, 11.51], [0.7, 8.952, 16.253], [2.165, 5.81, 18.054], [4.67, 7.202, 13.439], [3.103, 2.011, 13.89], [4.968, 10.078, 16.265], [8.187, 9.035, 17.985], [7.526, 2.225, 13.906], [3.768, 1.723, 12.343], [8.942, 2.98, 14.644], [0.347, 6.207, 16.67], [5.963, 6.804, 14.876], [9.999, 6.779, 13.442], [3.972, 5.248, 19.919], [5.011, 0.46, 12.472], [4.781, 2.122, 16.129], [9.978, 2.315, 10.39], [2.294, 1.178, 11.476], [8.779, 10.036, 16.694], [0.533, 2.399, 20.274]]}, "structure_after_r2SCAN": {"cell_angstrom": [10.5, 10.5, 29.0], "elements": "O Si O O O O O O O O O O O Si Si Si O O Si Si O O O O Si Si O Si Si O Si O Si O O O O Si O Si Si O O O Si O O O O O Si O O O O O O O Si O Si O Si O O Si Si Si Si O O O O Hf O O O Hf O O O Hf O O Hf O O Hf Hf O O Hf O O O O Hf O O O O Hf Hf O Hf O Hf Hf O Hf O O O Hf O O Hf O O Hf O O O Hf Hf O Hf O O O O Hf Hf O O Hf O O O O O Hf O O Pr O O Ge O O Ge O O Ge Ge Ge O Pr O Ge O O O O O O O", "tags": "10011000111011110011001000001110011011000111110101101001111000011100110012112122211122112221111112212122222121121222112122112111221221122111222111111111111111111111111", "positions_angstrom": [[7.57, 10.01, 11.846], [8.002, 7.991, 6.01], [7.133, 3.147, 7.38], [7.957, 6.519, 9.437], [1.022, 4.535, 10.114], [8.863, 3.274, 5.473], [6.727, 7.056, 5.623], [1.797, 2.548, 8.459], [9.268, 8.209, 12.46], [3.844, 8.487, 14.825], [5.081, 5.802, 12.895], [3.029, 1.208, 6.546], [10.074, 0.134, 11.702], [5.968, 9.989, 11.744], [0.237, 2.722, 14.264], [6.051, 1.377, 16.223], [7.755, 9.486, 5.348], [6.931, 1.698, 5.124], [4.75, 4.918, 11.523], [2.453, 8.048, 11.257], [6.109, 5.636, 7.756], [7.339, 0.576, 7.484], [0.339, 5.828, 12.369], [2.779, 5.827, 8.361], [5.842, 5.8, 6.169], [6.678, 1.872, 8.251], [9.803, 2.257, 7.928], [6.895, 0.259, 5.925], [4.776, 9.007, 9.389], [1.558, 7.108, 10.317], [3.696, 10.648, 17.358], [10.271, 7.116, 8.141], [10.006, 3.238, 6.61], [1.529, 9.292, 11.746], [4.509, 3.32, 11.689], [5.298, 10.439, 5.928], [5.908, 5.215, 10.408], [8.443, 2.646, 10.824], [10.113, 4.796, 7.056], [2.876, 5.554, 6.762], [8.895, 7.682, 8.799], [7.327, 2.176, 9.723], [8.769, 4.227, 11.153], [5.74, 10.057, 10.131], [9.006, 9.412, 11.453], [0.539, 3.109, 12.698], [8.03, 8.326, 7.594], [3.388, 5.468, 10.869], [1.516, 6.285, 6.176], [5.514, 8.576, 12.377], [1.095, 0.232, 11.094], [4.183, 9.732, 8.093], [8.026, 1.954, 12.213], [0.881, 2.665, 5.961], [4.234, 6.1, 6.038], [9.145, 8.831, 9.926], [2.992, 7.526, 12.676], [3.53, 8.757, 10.341], [2.157, 5.672, 9.857], [3.01, 3.944, 6.568], [10.464, 6.344, 6.717], [6.355, 4.455, 5.353], [4.367, 0.51, 7.131], [1.146, 3.55, 15.298], [0.902, 0.399, 9.482], [6.371, 6.229, 9.229], [2.219, 2.569, 6.88], [7.271, 3.165, 5.768], [0.41, 1.899, 9.045], [5.53, 7.609, 9.202], [9.401, 7.14, 5.711], [5.075, 1.674, 8.034], [5.29, 6.779, 17.626], [9.549, 11.258, 23.275], [0.854, 1.043, 18.666], [4.019, 0.958, 18.728], [6.048, 9.795, 21.882], [8.104, 4.462, 18.153], [2.548, 2.018, 21.695], [2.549, 4.543, 21.883], [7.799, 2.052, 23.651], [9.337, 7.13, 19.625], [2.594, 0.962, 16.474], [0.823, 7.983, 19.907], [7.798, 8.676, 22.172], [4.297, 7.302, 23.643], [8.488, 10.834, 19.429], [3.121, 3.127, 15.75], [2.549, 11.26, 23.276], [4.3, 10.11, 23.703], [9.547, 2.012, 21.692], [5.943, 2.327, 19.399], [7.813, 3.115, 19.967], [5.924, 4.007, 18.364], [7.039, 1.173, 14.932], [7.555, 5.978, 19.472], [0.303, 0.69, 16.703], [4.299, 2.052, 23.646], [2.549, 9.793, 21.884], [0.557, 7.57, 14.489], [6.049, 7.269, 21.69], [4.122, 5.04, 17.998], [4.298, 3.427, 22.176], [9.548, 4.538, 21.887], [6.049, 6.012, 23.272], [7.796, 4.862, 23.702], [4.297, 8.679, 22.173], [2.441, 2.267, 19.454], [7.798, 10.11, 23.698], [5.183, 8.343, 16.469], [4.202, 3.163, 20.082], [0.8, 4.859, 23.702], [9.347, 2.886, 17.837], [6.05, 11.261, 23.275], [9.55, 9.789, 21.884], [0.796, 7.3, 23.652], [9.629, 1.968, 19.537], [4.419, 8.63, 20.063], [9.552, 7.262, 21.691], [6.848, 5.449, 14.647], [2.543, 7.267, 21.693], [4.299, 4.862, 23.701], [3.497, 9.04, 17.571], [2.8, 7.532, 19.562], [0.798, 8.673, 22.177], [9.787, 5.69, 18.276], [6.038, 7.362, 19.542], [6.658, 1.446, 17.717], [0.799, 10.109, 23.703], [7.798, 7.303, 23.643], [7.464, 4.987, 16.386], [2.548, 6.011, 23.275], [7.797, 3.425, 22.177], [6.671, 8.903, 17.798], [3.891, 4.928, 15.971], [0.799, 3.424, 22.176], [6.048, 4.544, 21.881], [0.455, 1.122, 14.639], [8.592, 6.099, 14.101], [2.795, 3.415, 17.84], [6.051, 2.018, 21.694], [9.549, 6.01, 23.275], [0.796, 2.05, 23.647], [6.578, 3.729, 13.726], [1.871, 9.594, 14.283], [9.325, 8.305, 17.999], [7.762, 8.414, 20.099], [10.498, 4.339, 11.557], [0.931, 9.392, 16.368], [2.423, 6.407, 17.958], [4.629, 7.53, 13.477], [3.177, 2.056, 13.951], [5.055, 10.516, 16.336], [8.229, 9.718, 18.115], [7.677, 2.416, 13.862], [3.783, 1.883, 12.378], [9.159, 3.022, 14.56], [0.536, 7.093, 16.8], [5.919, 7.274, 14.816], [9.924, 6.904, 13.366], [4.26, 6.078, 19.793], [5.09, 0.695, 12.395], [5.027, 2.549, 15.996], [10.014, 2.311, 10.349], [2.326, 1.21, 11.527], [8.952, 10.608, 16.779], [0.783, 3.197, 20.099]]}, "notes_on_the_results": {"known_limit": "Where our DFT code holds a lanthanide's 4f shell in the core, it uses pslibrary's PAW files with an added f projector. That projector was set by agreement with VASP, so a repeat in VASP isn't wholly independent. "}, "run_times": ["melt and quench of 2 cells with the learned potential PET-MAD, 64 runs (167 atoms): 2,354 to 7,652 s each on 4 vCPUs (AMD EPYC, Intel Xeon).", "r²SCAN relaxation in our DFT code, 128 runs (167 atoms): 115 to 1,089 s each on 16 vCPUs (AMD EPYC, Intel Xeon).", "HSE06 single point in our DFT code, 4 runs (167 atoms): 449 to 905 s each on 16 vCPUs (AMD EPYC, Intel Xeon)."]}